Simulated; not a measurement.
{"formula": "C15H14BrNO2", "space_group": "P-1", "property": "spin–orbit splittings at the band edges", "method": {"name": "r²SCAN with spin–orbit coupling", "program": "dft", "known_error": "In our tests on 11 semiconductors with no atom heavier than tellurium, r²SCAN's split-off energies were typically 5% under the measured ones (in Carrier and Wei, arXiv:cond-mat/0403409), while its gaps are usually too narrow, and its spin splittings have had only one test against measurement (Sakano et al., arXiv:1205.3005)."}, "notes": ["The bands, and so the gap, were made self-consistent with spin–orbit coupling, with no atom moved.", "The crystal has an inversion, which with time reversal keeps every level twofold, so no band's spins are split.", "Coordinates of k are in the reciprocal axes of the conventional cell.", "The remaining notes are on the crystal's structure and ground state.", "In a crystal of molecules, the gap in r²SCAN+rVV10 was typically 35 to 45% narrower than by G₀W₀ in our tests."], "values": {"r²SCAN_gap_without_the_coupling_eV": 3.3, "r²SCAN_gap_with_the_coupling_eV": 3.3, "valence_top_at": "zone-boundary point k = (0.5, 0, 0)", "conduction_bottom_at": "Γ", "valence_spin_splitting_meV": 0, "valence_spin_splitting_coefficient_α_eV_Å": 0, "conduction_spin_splitting_meV": 0, "conduction_spin_splitting_coefficient_α_eV_Å": 0}, "structure": {"cell": {"a": 4.808, "b": 11.646, "c": 11.618, "alpha": 77.02, "beta": 85.75, "gamma": 85.16}, "sites": [["C", "2i", 0.0555, 0.4394, 0.3221], ["C", "2i", 0.0576, 0.4188, 0.8581], ["C", "2i", 0.0867, 0.5497, 0.2468], ["C", "2i", 0.0792, 0.1319, 0.0871], ["C", "2i", 0.1248, 0.637, 0.7052], ["C", "2i", 0.1956, 0.2412, 0.0064], ["C", "2i", 0.2335, 0.497, 0.8842], ["C", "2i", 0.2702, 0.6056, 0.8077], ["C", "2i", 0.2892, 0.0623, 0.1695], ["C", "2i", 0.32, 0.0648, 0.6779], ["C", "2i", 0.3658, 0.1053, 0.2646], ["C", "2i", 0.3907, 0.6036, 0.3732], ["C", "2i", 0.3885, 0.1095, 0.7722], ["C", "2i", 0.4148, 0.9548, 0.1521], ["C", "2i", 0.4391, 0.9576, 0.6584], ["H", "2i", 0.0089, 0.0776, 0.0309], ["H", "2i", 0.1092, 0.8405, 0.8644], ["H", "2i", 0.1704, 0.4127, 0.4015], ["H", "2i", 0.1927, 0.7144, 0.057], ["H", "2i", 0.1511, 0.7221, 0.6455], ["H", "2i", 0.2421, 0.5855, 0.4501], ["H", "2i", 0.2705, 0.1889, 0.2795], ["H", "2i", 0.2929, 0.1932, 0.7861], ["H", "2i", 0.3385, 0.4717, 0.966], ["H", "2i", 0.3603, 0.9192, 0.0787], ["H", "2i", 0.4085, 0.6651, 0.83], ["H", "2i", 0.3834, 0.9246, 0.5837], ["H", "2i", 0.5007, 0.6808, 0.3757], ["H", "2i", 0.4598, 0.4725, 0.6261], ["O", "2i", 0.2483, 0.6323, 0.2665], ["O", "2i", 0.4425, 0.2621, 0.0054], ["N", "2i", 0.0077, 0.3101, 0.9355], ["Br", "2i", 0.0649, 0.1555, 0.5695]], "relaxed_in": "r²SCAN+rVV10", "starting_structure": "a measured one from the Crystallography Open Database"}, "ground_state": {"method": "r²SCAN+rVV10", "program": "dft", "energy_above_hull_meV_per_atom": 224, "magnetic_order": "none"}, "notes_on_the_results": {"notes": ["Without the coupling, neither edge is a threefold level that lies clear of the other bands, so no split-off energy is given.", "The remaining notes are on the crystal's structure and ground state.", "Its volume ends 9% smaller than in the measured structure from which it began. The calculation leaves out thermal and zero-point expansion."]}, "run_times": {"this_property": ["r²SCAN single point, 2 runs (66 atoms): 5 s (16 k-points) and 28 s (72 k-points) on 16 vCPUs.", "r²SCAN single point with band energies, 2 runs (66 atoms, 16 k-points): 42 s (bands at 44 k-points) and 68 s (bands at 95 k-points) on 16 vCPUs (Intel Xeon).", "r²SCAN+SOC single point with band energies (66 atoms, 16 k-points, with a search for the band edges over many further k-points): 26 s on 16 vCPUs (Intel Xeon).", "Together these used 45 vCPU-minutes."]}}